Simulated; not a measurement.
{"formula": "BaTh(PO4)2", "space_group": "C2", "property": "orbital make-up of the electronic states", "method": {"name": "r²SCAN, with Löwdin's projections of the states", "program": "our DFT code", "known_error": "In our tests on 61 crystals, our DFT code and VASP agreed within 0.05 eV on a centre and 1 point on a share nine times in ten, but another choice of orbitals often changes a share by 10 to 60% of itself, and typically moves a centre by 0.1 eV, or by 0.3 for an early metal's d and 0.7 for a metal's p."}, "notes": ["Our DFT code projects the states on free atoms' orbitals, made orthogonal by Löwdin's method, and our own script averages over energy, so counts and shares are approximate.", "A shell's centre is the mean energy of the middle 80% of its filled states, over all its element's atoms, and its marks are the means around their 10% and 90% points. Its count includes its share of the bonds, so a formally empty shell has one too.", "What a shell has below the lowest energy that is counted, as in the 2s bands of N, O and F, is left out, so its count can be short.", "Energies are from the valence-band top, and states are counted down to −12 eV, or −17 for Ba 5p. A shell may have gaps between its marks, so its centre is a mean and needn't be a level. Weight in a distant band can pull a mark far out, and the centre too.", "The shares of the highest filled and the lowest empty state are means over any states that are degenerate with them. Those within 0.3 eV can differ, since a flatter band nearby can outweigh that state.", "In reality the 5f states of Th are much changed by spin–orbit coupling and by correlation, which are left out, so their figures are only a rough guide.", "The rest of the states lies in shells that aren't named, such as most elements' outer s, or in no orbital, as between the atoms. Most metals' empty p shells aren't projected on, so their neighbours' counts and shares take in part of that weight.", "The empty d shell of Ba is projected on for the shares, and not for the counts.", "The d shells of Ba and Th are wide enough to take in part of the neighbours' states, so their weight in the filled states can be too high.", "The f shell of Th is empty in the free atom, so its count is mixed in from other states, and its weight in the filled states depends much on the projection.", "r²SCAN puts the empty f levels of Th too low, so their share of the lowest empty states can be too high.", "These states are calculated without spin–orbit coupling, which would split Ba 5p, Th 5f and Th 6d.", "The remaining notes are on the crystal's structure and ground state.", "The gap in r²SCAN is typically 20 to 30% too narrow, by our tests."], "values": {"filled_shells": {"Ba 5p": {"electrons_per_atom": 6.0, "centre_eV": -9.86, "lower_mark_eV": -9.9, "upper_mark_eV": -8.7}, "Th 6d": {"electrons_per_atom": 1.3, "centre_eV": -3.64, "lower_mark_eV": -6.3, "upper_mark_eV": -1.1}, "Th 5f": {"electrons_per_atom": 0.6, "centre_eV": -2.22, "lower_mark_eV": -5.4, "upper_mark_eV": -0.4}, "P 3p": {"electrons_per_atom": 1.0, "centre_eV": -4.64, "lower_mark_eV": -5.4, "upper_mark_eV": -2.8}, "O 2p": {"electrons_per_atom": 5.0, "centre_eV": -2.34, "lower_mark_eV": -5.5, "upper_mark_eV": -0.4}}, "shares_within_0.3_eV_of_the_valence_band_top_percent": {"O 2p": 96, "Th 5f": 1, "Ba 5d": 1, "the rest": 2}, "shares_within_0.3_eV_of_the_conduction_band_bottom_percent": {"Th 5f": 92, "Th 6d": 4, "O 2p": 2, "the rest": 2}, "shares_of_the_highest_filled_state_percent": {"O 2p": 97, "Th 5f": 1, "the rest": 1}, "shares_of_the_lowest_empty_state_percent": {"Th 5f": 90, "Th 6d": 3, "O 2p": 2, "Ba 5d": 1, "P 3p": 1, "the rest": 3}}, "structure": {"cell": {"a": 7.874, "b": 5.171, "c": 8.612, "beta": 92.91}, "sites": [["Ba", "2a", 0, 0, 0], ["Th", "2b", 0, 0.0429, 0.5], ["P", "4c", 0.1057, 0.4784, 0.2662], ["O", "4c", 0.0523, 0.3013, 0.7248], ["O", "4c", 0.0582, 0.7629, 0.2957], ["O", "4c", 0.1822, 0.4473, 0.1099], ["O", "4c", 0.2207, 0.3823, 0.4087]], "relaxed_in": "r²SCAN", "starting_structure": "a calculated one from the Open Quantum Materials Database"}, "ground_state": {"method": "r²SCAN", "program": "our DFT code", "energy_above_hull_meV_per_atom": 23, "magnetic_order": "none"}, "notes_on_the_results": {"notes": ["The highest energy at which Ba 5p holds most of the states is −9.75 eV, and the next band begins 2.35 eV above that.", "The remaining notes are on the crystal's structure and ground state.", "The crystal lies 23 meV per atom above another structure of this formula, one from the Materials Project in space group C2/c."]}, "run_times": {"this_property": ["Our DFT code, r²SCAN single point with density of states, 2 runs (12 atoms, 108 k-points, 1,183-point k-mesh for the density of states): 60 to 88 s each on 16 vCPUs (Intel Xeon).", "Of these, the runs added for the analysis of the shells (methods run: r²SCAN) used 23 vCPU-minutes.", "Of these, the runs added for the analysis of the band edges (methods run: r²SCAN) used 16 vCPU-minutes.", "A calculation may also rest on runs that weren't added for it."]}}